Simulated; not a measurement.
{"formula": "NaH3Se2O6", "space_group": "P2_1/c", "property": "refractive index and optical absorption", "method": {"name": "r²SCAN by independent particles, moved to HSE06's gap, without excitons, local fields, phonons or spin–orbit coupling", "program": "dft", "known_error": "In our tests on 54 crystals with direct gaps over 1.2 eV, it missed the refractive index measured below the gap by 3% on average, while Abbe numbers were about a quarter too high, and absorption near the edge was often only half the measured."}, "notes": ["The remaining notes are on the crystal's structure and ground state.", "The gap in r²SCAN is typically 20 to 30% too narrow, by our tests."], "structure": {"cell": {"a": 4.338, "b": 6.266, "c": 11.144, "beta": 109.01}, "sites": [["Na", "2a", 0, 0, 0], ["H", "2c", 0, 0, 0.5], ["H", "4e", 0.1904, 0.0628, 0.8099], ["Se", "4e", 0.3067, 0.6378, 0.8476], ["O", "4e", 0.0264, 0.1835, 0.7946], ["O", "4e", 0.1108, 0.6485, 0.9588], ["O", "4e", 0.4555, 0.6161, 0.361]], "relaxed_in": "r²SCAN", "starting_structure": "a calculated one from the Materials Project"}, "values": {"refractive_index_at_long_wavelengths": 1.72, "electronic_permittivity": 2.97, "refractive_index_at_589_nm": 1.75, "refractive_index_at_589_nm_by_polarisation": {"perpendicular to the bc plane": 1.73, "along b": 1.74, "along c": 1.78}, "birefringence_at_long_wavelengths": 0.048, "birefringence_at_589_nm": 0.053, "abbe_number": 41, "onset_of_direct_absorption_at_1_per_μm_eV": 5.83, "onset_above_band_gap_eV": 0.08, "onset_of_direct_absorption_at_10_per_μm_eV": 6.15, "direct_absorption_at_589_nm_per_μm": 0, "efficiency_of_an_ideal_solar_cell_0.5_μm_thick_by_direct_absorption_percent": 0.0}, "ground_state": {"method": "r²SCAN", "program": "dft", "energy_above_hull_meV_per_atom": 28, "magnetic_order": "none"}, "notes_on_the_results": {"notes": ["Every transition is moved up by 1.03 eV, which makes the least direct gap 5.78 eV, as in HSE06. The band gap in HSE06 is 5.74 eV, and without phonons nothing is absorbed between the two.", "The transition across r²SCAN's least direct gap, at Γ, is forbidden or nearly so: its Kane energy 2|p|²/m is under 0.01 eV. The first transition at that point whose mean Kane energy is 1 eV or more lies 1.39 eV higher.", "Some polarisation reaches 1 per μm at 5.79 eV, and at 5.97 eV all of them do, a spread of 0.18 eV. The first polarisation lies along b and the last at 11° from a, 90° apart.", "Up to 13 eV, the mean ε₂, smoothed by 0.1 eV, has peaks of 4.0 at 7.4 eV, 3.1 at 9.1 eV, 2.9 at 10.0 eV and 2.4 at 12.1 eV.", "The onsets share the error of HSE06's gap. In our tests on crystals other than halides to which it gave 4 to 6 eV, HSE06 missed 14 measured band gaps by 0.4 eV on average, nearly always too narrow, and 28 edges of absorption by as much, either way.", "The remaining notes are on the crystal's structure and ground state.", "The crystal lies 28 meV per atom above another structure of this formula, one from the Materials Project in space group Pc."]}, "run_times": {"this_property": ["HSE06 single point with band energies (24 atoms, 24 k-points, bands at 5 k-points): 38 s on 16 vCPUs (AMD EPYC).", "r²SCAN single point with independent-particle optics, 2 runs (24 atoms, 60 k-points): 23 s (1 k-point for the optics, 43 empty bands) and 6.6 min (65 empty bands, k·p interpolation between the k-points) on 4 vCPUs (AMD EPYC).", "Together these used 38 vCPU-minutes."]}}